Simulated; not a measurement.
{"material": "amorphous Ge₇Te₅₄S₃₉", "family": "infrared chalcogenide glasses", "design": {"base": "Te", "second": "Ge", "second_percent": 7, "third": "S", "third_percent": 39, "fourth": null, "fourth_percent": 0}, "nominal_atomic_percent": {"Ge": 7.0, "S": 39.0, "Te": 54.0}, "method": "One cell of this glass. A learned potential (a NEP) made a melt of about 100 atoms at 1400 K. The DFT code then cooled it on r²SCAN+rVV10's own forces, from 1200 to 300 K at 14 K/ps under 0.3 GPa, at Γ, with large-core PAW datasets, a cutoff of 300 eV, a smearing of 0.15 eV, steps of 7 fs and a loose convergence of the electrons. It then relaxed the atoms and the volume at 0 K, with its usual datasets. One cell's values scatter about the glass's. The load was chosen to bring six trial glasses near their measured densities when a learned potential cooled them. So fast a quench leaves more disorder than a real glass has, and the composition may really crystallise or unmix. The DFT code calculated the cells in r²SCAN+rVV10 at Γ, without spin. A cell counts as relaxed if no force is over 0.15 eV/Å. A learned potential proposes how the ions follow a strain or a field, and directions in which it slides are pinned. That can leave one cell's modulus a fifth too high. The moduli are Voigt's averages, an upper bound. Neighbours are counted within 0.4 Å of the sum of their covalent radii but not across four-membered rings, and their means are over the atoms. The mean bond length averages each kind of bond's median. The formation energy is from the elements' crystals, in the same build and at the same cutoff but on their own k-meshes, with no correction. The electrons' responses are plain r²SCAN's. ε∞ and the Born charges are by perturbation theory, on a shifted 2×2×2 mesh. The spectrum is the DFT code's, of independent electrons on a 2×2×2 mesh, with the empty bands raised by HSE06's shift. Tauc's line is fitted where α is 100,000 to 400,000 per cm. The index is at 1550 nm, from that spectrum alone. The index leaves out the defects' absorption, below the Tauc gap or under 0.25 eV in r²SCAN. From that cut up to the foot of the range of Tauc's fit, or to 0.2 eV above the cut if that is higher, ε₂ is capped by a curve of Tauc's form, (1 − cut/E)², which is scaled to meet the spectrum there, so that ε₂ falls to zero with no step. That shape is a choice. The cut, and the share of ε₂ that the cap keeps, are the whole glass's. A nearly gapless cell's index can be a fifth from the others'. In plain r²SCAN this cell's gap is 0.69 eV at Γ, but 0.56 eV on the spectrum's mesh, so a gap at Γ overstates its band gap.", "check_against_measurements": "None of these values has been checked against measurements.", "atoms_in_the_cell": {"Ge": 7, "S": 39, "Te": 54}, "density_g_per_cm3": 4.494, "youngs_modulus_gpa": null, "mean_coordination": 2.3, "mean_bond_length_angstrom": 2.52, "formation_energy_ev_per_atom": 0.053, "static_dielectric_constant": 20.868, "refractive_index": 3.516, "tauc_gap_ev": null, "bulk_modulus_gpa": null, "shear_modulus_gpa": null, "electronic_dielectric_constant": 11.671, "hse06_gap_between_levels_at_gamma_ev": 0.969, "failures": [], "structure_relaxed_by_dft": {"cubic_cell_side_angstrom": 14.73, "positions_angstrom": {"Ge": [[6.531, 0.751, 10.969], [4.828, 2.137, 3.956], [3.557, 6.353, 9.158], [3.873, 14.054, 10.612], [14.065, 4.604, 3.594], [2.188, 3.854, 5.027], [4.212, 4.384, 6.377]], "S": [[1.823, 0.053, 11.202], [10.455, 12.697, 2.263], [7.698, 0.255, 6.204], [2.587, 8.889, 4.362], [5.396, 3.946, 2.726], [11.666, 7.345, 9.827], [5.268, 6.266, 6.047], [3.047, 14.17, 0.309], [8.992, 13.682, 5.328], [2.612, 1.975, 3.864], [12.79, 1.541, 4.188], [11.864, 3.374, 14.037], [5.19, 14.367, 12.416], [14.2, 2.433, 2.985], [3.776, 11.865, 5.474], [12.979, 8.592, 13.552], [12.124, 10.849, 10.804], [12.712, 5.672, 2.195], [2.543, 0.237, 6.994], [2.081, 7.099, 7.501], [9.264, 12.076, 6.605], [12.959, 12.488, 5.15], [0.09, 5.475, 14.356], [4.957, 0.897, 9.353], [7.062, 2.706, 11.828], [9.462, 10.938, 13.098], [13.932, 8.469, 0.603], [0.513, 9.565, 9.637], [14.119, 0.849, 13.499], [3.673, 4.165, 8.555], [9.074, 5.637, 0.033], [5.56, 2.629, 6.01], [0.992, 9.442, 11.612], [1.195, 8.77, 0.437], [8.358, 5.808, 11.02], [1.44, 5.38, 3.565], [7.457, 11.272, 7.145], [12.774, 3.339, 9.417], [8.029, 7.651, 2.669]], "Te": [[7.49, 7.236, 12.747], [5.454, 3.166, 0.45], [14.104, 13.795, 0.443], [10.584, 3.046, 6.486], [8.638, 9.308, 0.902], [4.689, 7.836, 3.528], [2.236, 6.391, 0.15], [3.957, 11.713, 9.434], [6.407, 11.03, 1.13], [0.106, 3.495, 11.058], [14.708, 7.387, 8.719], [9.075, 3.446, 3.522], [0.311, 13.034, 10.515], [2.882, 3.39, 12.175], [3.183, 6.406, 11.819], [12.461, 11.22, 8.447], [4.662, 8.926, 0.99], [7.923, 14.196, 14.567], [6.492, 4.576, 10.12], [10.51, 1.841, 12.539], [0.577, 13.558, 5.793], [10.581, 13.745, 0.033], [12.687, 0.123, 11.705], [8.486, 13.821, 10.394], [13.864, 11.013, 3.508], [5.75, 14.537, 3.257], [8.575, 3.43, 0.728], [11.116, 10.411, 2.19], [10.752, 1.326, 2.943], [2.753, 9.727, 6.581], [6.513, 9.036, 10.805], [11.628, 7.198, 3.72], [6.371, 10.134, 5.248], [13.201, 5.08, 5.996], [3.38, 13.368, 2.595], [9.134, 5.223, 7.509], [4.452, 13.528, 7.054], [10.763, 7.402, 7.574], [8.485, 8.325, 4.908], [0.388, 3.278, 6.844], [14.165, 6.107, 12.115], [2.58, 2.976, 0.136], [11.418, 5.607, 13.482], [3.053, 12.122, 13.758], [10.458, 9.099, 11.108], [0.218, 11.743, 13.555], [11.729, 13.874, 8.162], [10.603, 3.562, 10.33], [14.414, 14.688, 8.155], [13.777, 8.523, 4.803], [3.578, 9.395, 11.569], [8.806, 1.479, 8.047], [7.522, 12.104, 12.568], [5.958, 7.336, 8.45]]}}, "notes_on_the_results": {"why_null": "Values of tauc_gap_ev that aren't known to be sound are left out. Values of youngs_modulus_gpa, bulk_modulus_gpa and shear_modulus_gpa that aren't known to be sound are left out."}, "run_times": ["melt and quench on a learned NEP in LAMMPS, and an anneal on PET-MAD-S 1.6, of which only 4 hot melts are used here, 6 runs (100 atoms): 937 to 1,115 s each on 4 vCPUs (AMD EPYC).", "r²SCAN+rVV10 dynamics in the DFT code, for one of a quench's four stages, 16 runs (100 atoms): 235 to 479 s each on one H100.", "r²SCAN+rVV10 relaxation, 4 runs (100 atoms): 156 to 646 s each on 8 vCPUs (Intel Xeon).", "r²SCAN optical spectrum and HSE06 levels in the DFT code, 4 runs (100 atoms): 94 to 105 s each on 16 vCPUs (AMD EPYC).", "r²SCAN+rVV10 elastic constants in the DFT code, with the ions' moves proposed by the learned potential PET-MAD-S 1.6, 4 runs (100 atoms): 285 to 319 s each on 16 vCPUs (AMD EPYC, Intel Xeon).", "r²SCAN response to a field in the DFT code, 3 runs (100 atoms): 19 to 29 s each on one H100.", "r²SCAN+rVV10 force constants in the DFT code, along moves proposed by the learned potential PET-MAD-S 1.6, 3 runs (100 atoms): 149 to 206 s each on 16 vCPUs (AMD EPYC, Intel Xeon)."]}